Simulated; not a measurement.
{"formula": "Bi", "space_group": "Cmce", "property": "orbital make-up of the electronic states", "method": {"name": "r²SCAN+rVV10, with Löwdin's projections of the states", "program": "our DFT code", "known_error": "In our tests on 61 crystals, our DFT code and VASP agreed within 0.05 eV on a centre and 1 point on a share nine times in ten, but another choice of orbitals often changes a share by 10 to 60% of itself, and typically moves a centre by 0.1 eV, or by 0.3 for an early metal's d and 0.7 for a metal's p."}, "notes": ["Our DFT code projects the states on free atoms' orbitals, made orthogonal by Löwdin's method, and our own script averages over energy, so counts and shares are approximate.", "A shell's centre is the mean energy of the middle 80% of its filled states, over all its element's atoms, and its marks are the means around their 10% and 90% points. Its count includes its share of the bonds, so a formally empty shell has one too.", "Energies are from the Fermi level, and states are counted down to −17 eV. A shell may have gaps between its marks, so its centre is a mean and needn't be a level. Weight in a distant band can pull a mark far out, and the centre too.", "Densities of states are of both spins, and are converged to about 5%, except beside narrow peaks and in dips. Those at the Fermi level are averaged over about 0.1 eV, so beside a steep edge they take in its tail.", "The rest of the states lies in shells that aren't named, such as most elements' outer s, or in no orbital, as between the atoms.", "These states are calculated without spin–orbit coupling, which would split Bi 6p."], "caution": "The crystal's structure or ground state is in some doubt; see the notes after the results.", "values": {"filled_shells": {"Bi 6s": {"electrons_per_atom": 1.9, "centre_eV": -10.88, "lower_mark_eV": -12.9, "upper_mark_eV": -6.2}, "Bi 6p": {"electrons_per_atom": 3.0, "centre_eV": -2.77, "lower_mark_eV": -7.3, "upper_mark_eV": -0.6}}, "states_at_the_fermi_level_per_eV_per_atom": 0.45, "mean_states_per_eV_per_atom_in_ranges_from_the_fermi_level": {"−1.5 to 0 eV": 0.56, "−0.3 to 0 eV": 0.51, "0 to 0.3 eV": 0.49, "0 to 1.5 eV": 0.57}, "shares_at_the_fermi_level_percent": {"Bi 6p": 91, "Bi 6s": 6, "the rest": 3}, "states_at_the_fermi_level_per_eV_per_atom_of_its_element": {"Bi 6s": 0.027, "Bi 6p": 0.41}}, "structure": {"cell": {"a": 11.598, "b": 6.644, "c": 6.58}, "sites": [["Bi", "8d", 0.1999, 0, 0], ["Bi", "8f", 0, 0.1873, 0.3422]], "relaxed_in": "r²SCAN+rVV10", "starting_structure": "a calculated one from the Materials Project"}, "ground_state": {"method": "r²SCAN+rVV10", "program": "our DFT code", "energy_above_hull_meV_per_atom": 123, "magnetic_order": "none"}, "notes_on_the_results": {"notes": ["Within 1.5 eV of the Fermi level the density of states, per eV and atom and averaged over about 0.1 eV, is highest (0.81) at the lower end of that range. Within 1.5 eV of the Fermi level it is lowest (0.45) at the Fermi level.", "The remaining notes are on the crystal's structure and ground state.", "Started from a learned potential's guess instead, DFT relaxes the crystal into another form, with space group Fmmm and 33.08 Å³ per atom, which is 44 meV per atom lower.", "The crystal lies 123 meV per atom above another structure of this formula, a measured one (COD 9009658) in space group R-3m."]}, "run_times": {"this_property": ["Our DFT code, r²SCAN+rVV10 single point with density of states (8 atoms, 6×6×6 k-mesh, 1,440-point k-mesh for the density of states): 26 s on 16 vCPUs (AMD EPYC)."]}}